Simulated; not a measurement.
{"material": "VIr on β-Ga₂O₃(010)", "family": "contacts to zinc oxide and gallium oxide", "design": {"semiconductor": "beta-Ga2O3", "face": "(010)", "contact": "VIr"}, "name": "VIr on β-Ga₂O₃(010)", "semiconductor": "beta-Ga2O3", "semiconductor_face": "(010)", "contact": "VIr", "contact_structure": "relaxed from COD 2310206", "contact_space_group": "Cmmm", "spin": "none, so any magnetic order is left out", "terminating_element": null, "segregated_element": null, "method": "Periodic cells of alternating semiconductor and contact, each with two interfaces and its own orientation of the contact, which takes the strain. The learned potential PET-MAD chose each cell's endings and arrangement. The DFT code then relaxed all but the semiconductor's middle in r²SCAN (PAW, 480 eV). A barrier joins r²SCAN's Fermi level to the bulk's HSE06 band edges through the electrostatic potential in that middle. It and the interface energy are means of the cell's two interfaces. The interface energy is against the bulk semiconductor and the strained contact, whose strain energy is the learned potential's, at the chemical potentials given, which are in the middle of any range that is left free, and against the pure element for any added atoms. That with no reservoir has each cell at the potentials that favour it least, of those that the two crystals allow. A relaxation has settled once its forces are under 0.12 eV/Å and the next step promises under 0.03 eV, or once they are under 0.35 eV/Å and two steps have gained under 0.03 eV.", "check_against_measurements": {"summary": "This method failed its comparison with measurements on such contacts. Against published electron barriers of 28 contacts on ZnO and β-Ga₂O₃, it was 0.57 eV off (root mean square), and 0.28 eV too low on average. The difference between two contacts was 0.75 eV off, which is worse than the 0.25 eV of predicting none, as it makes barriers vary with the metal far more than measured ones do. Compounds and interface energies are unchecked. That comparison came before the search was made to favour stoichiometric faces, and a rerun of most of its cases was still worse than predicting none. The calculated gaps of ZnO and β-Ga₂O₃ are only 2.50 and 4.19 eV, against a measured 3.35 (as quoted in Allen's thesis, University of Canterbury, 2008) and 4.88 (as quoted by Mock et al., Physical Review B 96, 245205, 2017), so hole barriers are probably too low. So these values are this method's, and aren't known to be a real contact's.", "properties": {}}, "notes": ["with one cell, the barrier is that of the arrangement found, and another search could give a different one", "every interface is clean and at 0 K; the search lets the outer 3 to 4 Å of each crystal mix, which for a reactive metal can take up most or all of the contact, as that may be only 11 Å thick", "the search is short and can miss the lowest arrangement, and the barriers have no image lowering or band bending", "the k-mesh is shifted to leave out the zone's centre, so states at a band's very edge aren't sampled; a negative barrier means that the Fermi level lies in the band, and its size is rough", "in choosing the cells, any more or less O than a stoichiometric face has was priced at whichever end of the semiconductor's range of chemical potentials favours it least"], "caution": "Some of these results are doubtful; see the notes after them.", "electron_barrier_eV": 0.31, "hole_barrier_eV": 3.88, "hse06_band_gap_eV": 4.19, "interface_energy_J_per_m2": 1.79, "interface_energy_with_no_reservoir_J_per_m2": 2.15, "values_are": "means over the cells", "cells_without_a_result": 0, "barrier_standard_error_eV": 0.27, "barrier_standard_error_is": "from the 0.27 eV by which such a contact's cells usually scatter", "chemical_potentials_against_the_elements_eV": {"Ga": -2.61, "O": -1.74, "V": -0.61, "Ir": -0.61}, "cells": [{"contact_face": "(010)", "contact_strains_percent": [3.6, 3.3], "area_angstrom2": 69.1, "formula": "Ga60Ir32O90V37", "electron_barrier_eV": 0.31, "hole_barrier_eV": 3.88, "interface_energy_J_per_m2": 1.79, "rough_electron_barriers_at_the_semiconductors_upper_and_lower_faces_from_the_field_in_its_middle_eV": [0.23, 0.39], "k_mesh": [6, 2, 1], "largest_force_eV_per_angstrom": 0.118, "relaxation_settled": true, "thickest_mixed_layer_angstrom": 0.0, "contact_atoms": 69, "contact_atoms_over_3.6_angstrom_from_the_semiconductors": 44, "structure_from_the_learned_potential": {"lattice_angstrom": [[5.808, 0.0, 0.0], [2.884, 11.902, 0.0], [-2.554, 0.126, 37.362]], "species": ["V", "V", "V", "V", "V", "V", "V", "V", "Ir", "Ir", "Ir", "Ir", "Ir", "Ir", "Ir", "Ir", "V", "V", "V", "V", "V", "V", "Ga", "Ga", "Ga", "O", "O", "O", "O", "O", "O", "Ga", "O", "O", "O", "O", "Ga", "Ga", "Ga", "Ga", "O", "O", "O", "O", "O", "Ga", "Ga", "O", "O", "O", "Ga", "Ga", "Ga", "Ga", "Ga", "Ga", "O", "O", "O", "O", "O", "O", "Ga", "Ga", "Ga", "Ga", "O", "O", "O", "O", "O", "O", "Ga", "Ga", "Ga", "Ga", "O", "O", "O", "O", "O", "O", "Ga", "Ga", "Ga", "Ga", "O", "O", "O", "O", "O", "O", "Ga", "Ga", "Ga", "Ga", "O", "O", "O", "O", "O", "O", "Ga", "Ga", "Ga", "Ga", "O", "O", "O", "O", "O", "O", "Ga", "Ga", "Ga", "Ga", "O", "O", "O", "O", "O", "O", "Ga", "Ga", "Ga", "Ga", "O", "O", "O", "O", "O", "O", "Ga", "Ga", "Ga", "Ga", "O", "O", "O", "O", "O", "O", "Ga", "Ga", "O", "O", "Ga", "O", "O", "O", "O", "Ga", "O", "Ga", "Ga", "O", "O", "O", "Ga", "Ga", "O", "O", "Ga", "Ga", "O", "O", "O", "O", "O", "Ga", "O", "Ga", "V", "V", "V", "V", "V", "V", "V", "Ir", "Ir", "Ir", "Ir", "Ir", "Ir", "Ir", "Ir", "V", "V", "V", "V", "V", "V", "V", "V", "Ir", "Ir", "Ir", "Ir", "Ir", "Ir", "Ir", "Ir", "V", "V", "V", "V", "V", "V", "V", "V", "Ir", "Ir", "Ir", "Ir", "Ir", "Ir", "Ir", "Ir"], "cartesian_positions_angstrom": [[4.11, 9.72, -15.417], [7.086, 9.661, -15.397], [7.084, 6.2, -15.348], [4.298, 0.207, -15.329], [4.174, 6.206, -15.332], [1.185, 0.201, -15.264], [4.111, 3.83, -15.228], [1.366, 3.85, -15.194], [5.572, 7.99, -14.069], [2.736, 7.975, -14.033], [2.766, 1.78, -13.904], [5.624, 2.182, -13.887], [5.586, 10.743, -13.518], [5.693, 5.165, -13.34], [2.803, 5.359, -13.252], [2.586, 10.57, -13.288], [1.557, 3.303, -12.357], [4.366, 0.564, -12.322], [6.945, 7.195, -12.35], [1.142, 0.478, -12.289], [4.249, 8.954, -12.295], [4.015, 3.406, -12.255], [3.161, 6.532, -10.981], [5.79, 5.039, -10.814], [7.471, 10.035, -10.765], [4.375, 7.987, -10.726], [7.163, 7.944, -10.71], [4.204, 0.192, -10.581], [4.305, 11.864, -10.58], [4.299, 3.748, -10.495], [1.491, 3.928, -10.466], [1.277, 1.939, -10.312], [5.968, 9.823, -9.329], [2.935, 5.97, -9.23], [5.789, 5.94, -9.196], [2.717, 9.994, -9.183], [5.758, 7.86, -9.174], [4.379, 10.757, -9.114], [2.947, 4.07, -9.036], [4.293, 1.12, -9.018], [2.703, 2.069, -9.012], [5.89, 1.972, -8.92], [4.527, 7.96, -7.679], [7.141, 8.024, -7.703], [4.389, 11.815, -7.608], [2.928, 7.052, -7.703], [5.786, 4.894, -7.64], [4.275, 0.016, -7.568], [4.185, 4.001, -7.579], [1.564, 3.92, -7.576], [7.361, 9.998, -7.601], [1.36, 1.869, -7.465], [4.35, 10.8, -6.058], [4.333, 1.074, -6.047], [2.974, 4.118, -6.044], [5.699, 7.831, -6.07], [2.742, 9.917, -6.095], [5.932, 1.964, -6.04], [5.936, 9.812, -6.128], [2.758, 2.071, -6.077], [2.863, 6.053, -6.142], [5.844, 5.914, -6.107], [5.802, 4.873, -4.557], [2.89, 7.029, -4.557], [7.328, 10.013, -4.557], [1.364, 1.888, -4.557], [4.192, 3.996, -4.557], [4.5, 7.906, -4.557], [1.58, 3.888, -4.557], [7.111, 8.013, -4.557], [4.309, 0.045, -4.557], [4.382, 11.857, -4.557], [4.339, 10.824, -3.038], [4.352, 1.078, -3.038], [2.982, 4.062, -3.038], [5.709, 7.839, -3.038], [2.729, 9.947, -3.038], [5.962, 1.955, -3.038], [5.926, 9.839, -3.038], [2.766, 2.062, -3.038], [2.847, 5.996, -3.038], [5.844, 5.906, -3.038], [5.802, 4.873, -1.519], [2.89, 7.029, -1.519], [7.328, 10.013, -1.519], [1.364, 1.888, -1.519], [4.192, 3.996, -1.519], [4.5, 7.906, -1.519], [1.58, 3.888, -1.519], [7.111, 8.013, -1.519], [4.309, 0.045, -1.519], [4.382, 11.857, -1.519], [4.339, 10.824, 0.0], [4.352, 1.078, 0.0], [2.982, 4.062, 0.0], [5.709, 7.839, 0.0], [2.729, 9.947, 0.0], [5.962, 1.955, 0.0], [5.926, 9.839, 0.0], [2.766, 2.062, 0.0], [2.847, 5.996, 0.0], [5.844, 5.906, 0.0], [5.802, 4.873, 1.519], [2.89, 7.029, 1.519], [7.328, 10.013, 1.519], [1.364, 1.888, 1.519], [4.192, 3.996, 1.519], [4.5, 7.906, 1.519], [1.58, 3.888, 1.519], [7.111, 8.013, 1.519], [4.309, 0.045, 1.519], [4.382, 11.857, 1.519], [4.339, 10.824, 3.038], [4.352, 1.078, 3.038], [2.982, 4.062, 3.038], [5.709, 7.839, 3.038], [2.729, 9.947, 3.038], [5.962, 1.955, 3.038], [5.926, 9.839, 3.038], [2.766, 2.062, 3.038], [2.847, 5.996, 3.038], [5.844, 5.906, 3.038], [5.802, 4.873, 4.557], [2.89, 7.029, 4.557], [7.328, 10.013, 4.557], [1.364, 1.888, 4.557], [4.192, 3.996, 4.557], [4.5, 7.906, 4.557], [1.58, 3.888, 4.557], [7.111, 8.013, 4.557], [4.309, 0.045, 4.557], [4.382, 11.857, 4.557], [4.343, 10.822, 6.069], [4.35, 1.09, 6.042], [2.982, 4.114, 6.057], [5.693, 7.811, 6.067], [2.74, 9.929, 6.075], [5.954, 1.974, 6.059], [5.92, 9.812, 6.101], [2.772, 2.085, 6.086], [2.86, 6.036, 6.139], [5.842, 5.896, 6.111], [1.391, 1.893, 7.494], [7.315, 10.007, 7.527], [1.588, 3.926, 7.608], [4.2, 3.999, 7.621], [5.806, 4.891, 7.654], [4.286, 0.065, 7.576], [7.11, 7.981, 7.683], [4.403, 11.844, 7.627], [4.491, 7.914, 7.651], [2.89, 7.018, 7.714], [5.959, 1.976, 8.97], [4.324, 1.201, 9.006], [2.986, 4.074, 9.094], [2.691, 10.014, 9.047], [5.972, 9.821, 9.077], [2.718, 2.09, 9.064], [4.352, 10.738, 9.098], [5.694, 7.841, 9.137], [5.808, 5.928, 9.216], [2.897, 5.971, 9.278], [1.272, 2.016, 10.43], [7.317, 10.298, 10.493], [1.569, 3.955, 10.574], [4.369, 3.726, 10.596], [4.328, 0.312, 10.613], [4.482, 8.154, 10.698], [7.118, 7.741, 10.938], [5.798, 5.058, 10.866], [4.455, 11.168, 10.896], [2.697, 6.451, 11.067], [4.558, 9.658, 12.188], [4.798, 7.266, 12.302], [7.31, 8.839, 12.392], [4.308, 3.377, 12.388], [1.542, 0.482, 12.375], [4.586, 0.728, 12.387], [1.791, 3.422, 12.538], [3.06, 5.448, 13.386], [5.936, 5.256, 13.422], [2.992, 10.95, 13.788], [6.053, 10.95, 13.771], [3.061, 1.866, 14.085], [5.982, 1.983, 14.097], [3.154, 8.184, 14.102], [5.958, 8.17, 14.271], [4.481, 3.889, 15.274], [1.639, 3.895, 15.307], [1.626, 6.295, 15.372], [1.607, 0.3, 15.613], [4.529, 6.267, 15.423], [4.497, 9.795, 15.681], [4.547, 0.322, 15.686], [7.457, 9.798, 15.723], [5.976, 7.96, 16.955], [3.078, 7.927, 16.889], [5.985, 2.192, 16.896], [3.069, 2.17, 16.89], [5.958, 11.104, 17.456], [3.076, 11.136, 17.49], [5.982, 5.056, 17.268], [3.074, 5.044, 17.275], [4.521, 0.991, 18.829], [1.637, 0.998, 18.829], [7.44, 6.801, 18.731], [4.513, 6.81, 18.739], [7.447, 9.254, 18.728], [4.496, 9.255, 18.735], [1.626, 3.352, 18.778], [4.529, 3.351, 18.767], [5.965, 11.047, 20.164], [3.06, 11.086, 20.217], [5.979, 5.086, 20.174], [3.081, 5.088, 20.191], [3.091, 2.213, 20.694], [5.985, 2.14, 20.69], [5.977, 8.036, 20.552], [3.063, 8.054, 20.548]]}, "structure_relaxed_in_r2scan": {"lattice_angstrom": [[5.808, 0.0, 0.0], [2.884, 11.902, 0.0], [-2.577, 0.119, 37.284]], "species": ["V", "V", "V", "V", "V", "V", "V", "V", "Ir", "Ir", "Ir", "Ir", "Ir", "Ir", "Ir", "Ir", "V", "V", "V", "V", "V", "V", "Ga", "Ga", "Ga", "O", "O", "O", "O", "O", "O", "Ga", "O", "O", "O", "O", "Ga", "Ga", "Ga", "Ga", "O", "O", "O", "O", "O", "Ga", "Ga", "O", "O", "O", "Ga", "Ga", "Ga", "Ga", "Ga", "Ga", "O", "O", "O", "O", "O", "O", "Ga", "Ga", "Ga", "Ga", "O", "O", "O", "O", "O", "O", "Ga", "Ga", "Ga", "Ga", "O", "O", "O", "O", "O", "O", "Ga", "Ga", "Ga", "Ga", "O", "O", "O", "O", "O", "O", "Ga", "Ga", "Ga", "Ga", "O", "O", "O", "O", "O", "O", "Ga", "Ga", "Ga", "Ga", "O", "O", "O", "O", "O", "O", "Ga", "Ga", "Ga", "Ga", "O", "O", "O", "O", "O", "O", "Ga", "Ga", "Ga", "Ga", "O", "O", "O", "O", "O", "O", "Ga", "Ga", "Ga", "Ga", "O", "O", "O", "O", "O", "O", "Ga", "Ga", "O", "O", "Ga", "O", "O", "O", "O", "Ga", "O", "Ga", "Ga", "O", "O", "O", "Ga", "Ga", "O", "O", "Ga", "Ga", "O", "O", "O", "O", "O", "Ga", "O", "Ga", "V", "V", "V", "V", "V", "V", "V", "Ir", "Ir", "Ir", "Ir", "Ir", "Ir", "Ir", "Ir", "V", "V", "V", "V", "V", "V", "V", "V", "Ir", "Ir", "Ir", "Ir", "Ir", "Ir", "Ir", "Ir", "V", "V", "V", "V", "V", "V", "V", "V", "Ir", "Ir", "Ir", "Ir", "Ir", "Ir", "Ir", "Ir"], "cartesian_positions_angstrom": [[4.125, 9.76, -15.391], [7.064, 9.667, -15.36], [7.072, 6.136, -15.372], [4.268, 0.196, -15.316], [4.165, 6.17, -15.329], [1.218, 0.225, -15.273], [4.137, 3.817, -15.219], [1.355, 3.797, -15.215], [5.551, 7.961, -14.05], [2.707, 7.973, -14.002], [2.716, 1.763, -13.91], [5.604, 2.164, -13.865], [5.563, 10.694, -13.449], [5.697, 5.194, -13.32], [2.804, 5.344, -13.255], [2.59, 10.581, -13.235], [1.582, 3.341, -12.394], [4.29, 0.634, -12.364], [6.952, 7.205, -12.359], [1.206, 0.367, -12.28], [4.242, 8.902, -12.304], [3.989, 3.383, -12.225], [3.206, 6.496, -10.993], [5.8, 5.022, -10.808], [7.542, 10.075, -10.816], [4.37, 7.996, -10.688], [7.126, 7.947, -10.718], [4.232, 0.236, -10.594], [4.308, 11.854, -10.542], [4.314, 3.74, -10.462], [1.505, 3.916, -10.458], [1.334, 1.931, -10.328], [5.969, 9.827, -9.211], [2.932, 5.959, -9.211], [5.797, 5.944, -9.182], [2.722, 9.985, -9.157], [5.75, 7.869, -9.198], [4.378, 10.753, -9.085], [2.959, 4.064, -9.047], [4.326, 1.132, -9.034], [2.728, 2.072, -8.968], [5.927, 1.974, -8.917], [4.525, 7.935, -7.66], [7.133, 8.008, -7.661], [4.386, 11.823, -7.578], [2.922, 7.041, -7.703], [5.793, 4.907, -7.643], [4.285, 0.026, -7.572], [4.194, 4.01, -7.564], [1.571, 3.93, -7.546], [7.335, 9.999, -7.633], [1.367, 1.874, -7.472], [4.338, 10.793, -6.061], [4.338, 1.068, -6.063], [2.975, 4.116, -6.064], [5.706, 7.833, -6.1], [2.72, 9.934, -6.087], [5.939, 1.955, -6.026], [5.928, 9.818, -6.093], [2.761, 2.066, -6.049], [2.863, 6.046, -6.123], [5.84, 5.913, -6.09], [5.802, 4.873, -4.557], [2.89, 7.029, -4.557], [7.328, 10.013, -4.557], [1.364, 1.888, -4.557], [4.192, 3.996, -4.557], [4.5, 7.906, -4.557], [1.58, 3.888, -4.557], [7.111, 8.013, -4.557], [4.309, 0.045, -4.557], [4.382, 11.857, -4.557], [4.339, 10.824, -3.038], [4.352, 1.078, -3.038], [2.982, 4.062, -3.038], [5.709, 7.839, -3.038], [2.729, 9.947, -3.038], [5.962, 1.955, -3.038], [5.926, 9.839, -3.038], [2.766, 2.062, -3.038], [2.847, 5.996, -3.038], [5.844, 5.906, -3.038], [5.802, 4.873, -1.519], [2.89, 7.029, -1.519], [7.328, 10.013, -1.519], [1.364, 1.888, -1.519], [4.192, 3.996, -1.519], [4.5, 7.906, -1.519], [1.58, 3.888, -1.519], [7.111, 8.013, -1.519], [4.309, 0.045, -1.519], [4.382, 11.857, -1.519], [4.339, 10.824, 0.0], [4.352, 1.078, 0.0], [2.982, 4.062, 0.0], [5.709, 7.839, 0.0], [2.729, 9.947, 0.0], [5.962, 1.955, 0.0], [5.926, 9.839, 0.0], [2.766, 2.062, 0.0], [2.847, 5.996, 0.0], [5.844, 5.906, 0.0], [5.802, 4.873, 1.519], [2.89, 7.029, 1.519], [7.328, 10.013, 1.519], [1.364, 1.888, 1.519], [4.192, 3.996, 1.519], [4.5, 7.906, 1.519], [1.58, 3.888, 1.519], [7.111, 8.013, 1.519], [4.309, 0.045, 1.519], [4.382, 11.857, 1.519], [4.339, 10.824, 3.038], [4.352, 1.078, 3.038], [2.982, 4.062, 3.038], [5.709, 7.839, 3.038], [2.729, 9.947, 3.038], [5.962, 1.955, 3.038], [5.926, 9.839, 3.038], [2.766, 2.062, 3.038], [2.847, 5.996, 3.038], [5.844, 5.906, 3.038], [5.802, 4.873, 4.557], [2.89, 7.029, 4.557], [7.328, 10.013, 4.557], [1.364, 1.888, 4.557], [4.192, 3.996, 4.557], [4.5, 7.906, 4.557], [1.58, 3.888, 4.557], [7.111, 8.013, 4.557], [4.309, 0.045, 4.557], [4.382, 11.857, 4.557], [4.344, 10.822, 6.078], [4.346, 1.089, 6.049], [2.981, 4.116, 6.075], [5.696, 7.813, 6.106], [2.738, 9.94, 6.058], [5.953, 1.96, 6.035], [5.922, 9.816, 6.08], [2.767, 2.08, 6.054], [2.87, 6.037, 6.123], [5.84, 5.899, 6.098], [1.382, 1.898, 7.492], [7.323, 9.997, 7.541], [1.584, 3.93, 7.562], [4.203, 4.004, 7.595], [5.807, 4.901, 7.66], [4.285, 0.057, 7.558], [7.127, 7.975, 7.65], [4.4, 11.847, 7.61], [4.518, 7.892, 7.677], [2.909, 7.008, 7.721], [5.941, 1.99, 8.93], [4.318, 1.196, 8.998], [2.996, 4.04, 9.098], [2.704, 10.026, 9.029], [5.98, 9.822, 9.049], [2.708, 2.084, 9.003], [4.364, 10.735, 9.09], [5.751, 7.843, 9.208], [5.798, 5.918, 9.215], [2.877, 5.929, 9.24], [1.247, 1.971, 10.429], [7.326, 10.326, 10.503], [1.539, 3.914, 10.561], [4.334, 3.729, 10.559], [4.291, 0.321, 10.589], [4.546, 8.141, 10.766], [7.171, 7.784, 10.805], [5.759, 5.03, 10.864], [4.466, 11.151, 10.874], [2.577, 6.357, 11.05], [4.571, 9.726, 12.223], [4.639, 7.246, 12.368], [7.363, 8.814, 12.348], [4.248, 3.399, 12.382], [1.518, 0.445, 12.378], [4.558, 0.794, 12.379], [1.809, 3.442, 12.528], [3.013, 5.447, 13.394], [5.908, 5.297, 13.405], [2.938, 10.958, 13.715], [6.067, 10.915, 13.721], [3.024, 1.856, 14.064], [5.95, 2.01, 14.078], [3.102, 8.202, 14.064], [5.976, 8.14, 14.153], [4.449, 3.86, 15.272], [1.618, 3.867, 15.313], [1.605, 6.251, 15.376], [1.585, 0.276, 15.575], [4.502, 6.227, 15.442], [4.491, 9.795, 15.601], [4.51, 0.337, 15.667], [7.411, 9.833, 15.668], [5.944, 7.971, 16.886], [3.049, 7.959, 16.851], [5.959, 2.159, 16.872], [3.04, 2.141, 16.869], [5.927, 11.057, 17.405], [3.048, 11.055, 17.433], [5.95, 5.046, 17.224], [3.046, 5.05, 17.234], [4.498, 0.951, 18.775], [1.595, 0.961, 18.761], [7.405, 6.81, 18.693], [4.499, 6.813, 18.692], [7.397, 9.223, 18.704], [4.478, 9.229, 18.698], [1.605, 3.3, 18.714], [4.503, 3.302, 18.715], [5.933, 11.024, 20.144], [3.027, 11.059, 20.184], [5.958, 5.059, 20.134], [3.053, 5.06, 20.149], [3.055, 2.168, 20.611], [5.966, 2.122, 20.601], [5.944, 8.017, 20.51], [3.034, 8.033, 20.493]]}}], "notes_on_the_results": {"notes": ["at electron barriers under 0.31 eV the Fermi level is inside r²SCAN's own conduction band, whose electrons may hold the barrier up", "the search could add or remove atoms at the chemical potentials given, as if from a reservoir, and the interface energy includes what that gained; had the two crystals been their only source, with pure elements left over, the same cells would give 2.15 J/m², or less if those elements reacted in turn", "the valence edge is the highest level on the k-mesh, without spin–orbit coupling, so the gap and the hole barrier may be a little over this method's converged values"]}, "run_times": ["structure search with the learned potential PET-MAD (219 atoms): 1,085 s on 16 vCPUs (AMD EPYC).", "r²SCAN relaxation (219 atoms): 447 s on 16 vCPUs (AMD EPYC).", "r²SCAN single point (219 atoms): 1,325 s on 16 vCPUs (AMD EPYC)."]}